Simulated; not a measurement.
{"formula": "Ti2VSe4", "space_group": "C2/m", "property": "orbital make-up of the electronic states", "method": {"name": "r²SCAN, with Löwdin's projections of the states", "program": "our DFT code", "known_error": "In our tests on 61 crystals, our DFT code and VASP agreed within 0.05 eV on a centre and 1 point on a share nine times in ten, but another choice of orbitals often changes a share by 10 to 60% of itself, and typically moves a centre by 0.1 eV, or by 0.3 for an early metal's d and 0.7 for a metal's p."}, "notes": ["Our DFT code projects the states on free atoms' orbitals, made orthogonal by Löwdin's method, and our own script averages over energy, so counts and shares are approximate.", "A shell's centre is the mean energy of the middle 80% of its filled states, over all its element's atoms, and its marks are the means around their 10% and 90% points. Its count includes its share of the bonds, so a formally empty shell has one too.", "Energies are from the valence-band top, and states are counted down to −17 eV. A shell may have gaps between its marks, so its centre is a mean and needn't be a level. Weight in a distant band can pull a mark far out, and the centre too.", "The shares of the highest filled and the lowest empty state are means over any states that are degenerate with them. Those within 0.3 eV can differ, since a flatter band nearby can outweigh that state.", "The rest of the states lies in shells that aren't named, such as most elements' outer s, or in no orbital, as between the atoms. Most metals' empty p shells aren't projected on, so their neighbours' counts and shares take in part of that weight.", "These states are calculated without spin–orbit coupling, which would split Se 4p.", "The remaining notes are on the crystal's structure and ground state.", "r²SCAN can choose the wrong magnetic order, or give one to a crystal that really has none."], "caution": "The crystal's structure or ground state is in some doubt; see the notes after the results.", "values": {"filled_shells": {"Ti 3d": {"electrons_per_atom": 2.8, "centre_eV": -2.5, "lower_mark_eV": -6.7, "upper_mark_eV": -0.3}, "V 3d": {"electrons_per_atom": 3.8, "centre_eV": -1.65, "lower_mark_eV": -4.5, "upper_mark_eV": -0.5}, "Se 4p": {"electrons_per_atom": 4.6, "centre_eV": -3.79, "lower_mark_eV": -5.6, "upper_mark_eV": -2.1}}, "shares_within_0.3_eV_of_the_valence_band_top_percent": {"Ti 3d": 71, "Se 4p": 13, "V 3d": 13, "the rest": 3}, "shares_within_0.3_eV_of_the_conduction_band_bottom_percent": {"Ti 3d": 78, "Se 4p": 10, "V 3d": 8, "the rest": 3}, "shares_of_the_highest_filled_state_percent": {"Ti 3d": 71, "Se 4p": 16, "V 3d": 11, "the rest": 3}, "shares_of_the_lowest_empty_state_percent": {"Ti 3d": 78, "Se 4p": 9, "V 3d": 7, "the rest": 5}}, "structure": {"cell": {"a": 13.615, "b": 3.606, "c": 6.385, "beta": 116.82}, "sites": [["Ti", "4i", 0.2539, 0, 0.2896], ["V", "2a", 0, 0, 0], ["Se", "4i", 0.115, 0, 0.4508], ["Se", "4i", 0.3665, 0, 0.028]], "relaxed_in": "r²SCAN", "starting_structure": "a calculated one from the Materials Project"}, "ground_state": {"method": "r²SCAN", "program": "our DFT code", "energy_above_hull_meV_per_atom": 0, "magnetic_order": "antiferromagnetic"}, "notes_on_the_results": {"notes": ["The remaining notes are on the crystal's structure and ground state.", "Learned potentials relaxed some other structures of this formula and put them higher, and DFT didn't calculate them, so one may still be lower.", "In its magnetic order, a distortion shifts atoms by up to 0.10 Å, which is averaged out in the structure that is given.", "Calculated moments can open a gap as narrow as this crystal's in one that is really a metal, as r²SCAN's do in TaSe₂, though a real gap may also be wider."]}, "run_times": {"this_property": ["Our DFT code, r²SCAN single point with density of states (28 atoms, 60 k-points, 336-point k-mesh for the density of states, spin-polarised): 3.8 min on 16 vCPUs (AMD EPYC)."]}}